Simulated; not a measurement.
{"formula": "BiAs2S4", "space_group": "P1", "property": "Seebeck coefficient against doping and temperature", "of": {"carriers": "holes"}, "method": {"name": "Boltzmann equation at a constant relaxation time, on r²SCAN's bands with spin–orbit coupling and without rVV10", "program": "The DFT code and BoltzTraP2 26.3.1", "known_error": "In our only tests with gaps over 1 eV in r²SCAN, on three oxides and TiCoSb, whose gaps reach 2.2 eV, it fell short of all 14 measured coefficients, typically by a third."}, "notes": ["BoltzTraP2 interpolated the bands from 597 k-points that symmetry leaves distinct, and misses further points near the edges by about 1 meV.", "Each mass is that of one parabolic band with as many holes and the same conductivity or Seebeck coefficient. Those are of the holes alone, and count the undoped crystal's own among them.", "The values without an axis are for grains of all orientations side by side. In so low a symmetry the axes are the conductivity's principal ones, which are found anew at each doping and temperature.", "While one sign of carrier conducts, the coefficient depends on how the relaxation time changes with energy, and not on its length. The second set of values has scattering in proportion to the density of states, which in doped crystals missed measurements by more, nearly always falling short, and sometimes had the wrong sign.", "The highest power factor is sought among the dopings of 10¹⁷ to 10²¹ per cm³ that give the coefficient the carriers' own sign, and leave the Fermi level within 0.5 eV of the gap.", "Doping only moves the Fermi level in the static crystal's bands, which is crude at 10²¹ per cm³. Phonon drag and polarons are left out, and whether the crystal can be so doped or so heated isn't calculated.", "The remaining notes are on the crystal's structure and ground state.", "Without spin–orbit coupling, the gap in r²SCAN+rVV10 of a compound of Pb, Bi or Po can be far wider than the real one, as it is in PbTe and Bi₂Te₃.", "With spin–orbit coupling a gap in r²SCAN+rVV10 is usually too narrow, so it needn't be nearer the real one than the gap without."], "caution": "Some of these results are doubtful; see the notes after them.", "values": {"net_doping_per_cm3": [1e+18, 1e+19, 1e+20, 1e+21], "seebeck_coefficient_microvolt_per_K": {"300 K": [568, 373, 196, 67], "600 K": [677, 479, 285, 107], "900 K": [284, 517, 329, 138]}, "seebeck_coefficient_with_scattering_by_density_of_states_microvolt_per_K": {"300 K": [464, 270, 105, -2], "600 K": [587, 390, 199, 42], "900 K": [119, 442, 259, 83]}, "seebeck_coefficient_by_axis_microvolt_per_K": {"best conducting": {"300 K": [568, 372, 195, 68], "600 K": [677, 479, 285, 107], "900 K": [224, 521, 329, 138]}, "second": {"300 K": [570, 374, 193, 58], "600 K": [671, 473, 278, 98], "900 K": [308, 511, 322, 130]}, "third": {"300 K": [567, 373, 202, 81], "600 K": [686, 489, 295, 119], "900 K": [348, 515, 340, 150]}}, "conductivity_over_relaxation_time_1e18_per_ohm_m_s": {"300 K": [0.021, 0.2, 1.9, 12], "600 K": [0.013, 0.13, 1.3, 9.2], "900 K": [0.016, 0.093, 0.9, 7.1]}, "conductivity_over_relaxation_time_by_axis_1e18_per_ohm_m_s": {"best conducting": {"300 K": [0.028, 0.28, 2.6, 16], "600 K": [0.018, 0.18, 1.7, 12], "900 K": [0.02, 0.12, 1.2, 9.5]}, "second": {"300 K": [0.021, 0.21, 2.0, 12], "600 K": [0.013, 0.13, 1.3, 8.8], "900 K": [0.015, 0.09, 0.87, 6.6]}, "third": {"300 K": [0.013, 0.13, 1.1, 8.2], "600 K": [0.0087, 0.087, 0.83, 6.4], "900 K": [0.014, 0.064, 0.62, 5.1]}}, "undoped_seebeck_coefficient_microvolt_per_K": {"600 K": -218, "900 K": -186}, "undoped_seebeck_coefficient_with_scattering_by_density_of_states_microvolt_per_K": {"600 K": -357, "900 K": -304}, "undoped_seebeck_coefficient_by_axis_microvolt_per_K": {"best conducting": {"600 K": -556, "900 K": -416}, "second": {"600 K": -105, "900 K": -125}, "third": {"600 K": 490, "900 K": 314}}, "undoped_conductivity_over_relaxation_time_1e18_per_ohm_m_s": {"600 K": 0.00035, "900 K": 0.015}, "undoped_conductivity_over_relaxation_time_by_axis_1e18_per_ohm_m_s": {"best conducting": {"600 K": 0.00053, "900 K": 0.023}, "second": {"600 K": 0.00031, "900 K": 0.014}, "third": {"600 K": 0.0002, "900 K": 0.0091}}, "undoped_carriers_of_each_sign_per_cm3": {"600 K": 1e+16, "900 K": 6e+17}, "fermi_level_below_the_valence_band_top_eV": {"300 K": [-0.1, -0.04, 0.03, 0.14], "600 K": [-0.28, -0.16, -0.04, 0.11], "900 K": [-0.47, -0.31, -0.13, 0.08]}, "conductivity_mass_in_electron_masses": {"300 K": [1.4, 1.4, 1.5, 2.3], "600 K": [2.1, 2.1, 2.2, 3.1], "900 K": [3.0, 3.1, 3.1, 4.0]}, "seebeck_mass_in_electron_masses": {"300 K": [1.8, 1.8, 2.0, 2.3], "600 K": [2.1, 2.1, 2.1, 1.9], "900 K": [2.0, 2.0, 2.0, 1.8]}, "highest_power_factor_over_relaxation_time_1e10_W_per_m_K2_s": {"300 K": 8.1, "600 K": 14, "900 K": 15}, "doping_at_that_power_factor_per_cm3": {"300 K": 3e+20, "600 K": 4e+20, "900 K": 5e+20}, "seebeck_coefficient_at_that_power_factor_microvolt_per_K": {"300 K": 133, "600 K": 178, "900 K": 191}, "gap_of_these_bands_eV": 1.02}, "structure": {"cell": {"a": 7.033, "b": 7.358, "c": 7.817, "alpha": 98.87, "beta": 109.88, "gamma": 108.39}, "sites": [["Bi", "1a", 0, 0, 0], ["Bi", "1a", 0.2053, 0.4585, 0.7309], ["As", "1a", 0.1472, 0.7736, 0.4078], ["As", "1a", 0.626, 0.3143, 0.3332], ["As", "1a", 0.6443, 0.2437, 0.8476], ["As", "1a", 0.6498, 0.6596, 0.4596], ["S", "1a", 0.2532, 0.7986, 0.1764], ["S", "1a", 0.3595, 0.2219, 0.5792], ["S", "1a", 0.3915, 0.2979, 0.0425], ["S", "1a", 0.5547, 0.9369, 0.8821], ["S", "1a", 0.8205, 0.8031, 0.2839], ["S", "1a", 0.863, 0.1572, 0.693], ["S", "1a", 0.9212, 0.6924, 0.7318], ["S", "1a", 0.9773, 0.4051, 0.3378]], "relaxed_in": "r²SCAN+rVV10", "starting_structure": "a calculated one from the Alexandria database"}, "ground_state": {"method": "r²SCAN+rVV10", "program": "dft", "energy_above_hull_meV_per_atom": 90, "magnetic_order": "none"}, "notes_on_the_results": {"notes": ["The undoped crystal's own electrons and holes change the coefficient by 10 μV/K or more up to 10¹⁸ per cm³ at 900 K, and the second set's often at heavier doping and lower temperature too. Those values hang on the gap, and on giving electrons and holes the same relaxation time. r²SCAN usually makes a gap too narrow. HSE06 gives these bands a gap of 1.36 eV.", "The bands have a gap of 1.02 eV, against a gap of 1.46 eV without spin–orbit coupling.", "Within 0.3 eV of their top, the valence bands have maxima at a point near k = (0.02, −0.45, 0.32) (2 valleys, in one spin–orbit branch), at the zone-boundary point k = (0, 0.5, −0.5) (one valley, in one spin–orbit branch, 0.03 eV lower) and at the zone-boundary point k = (0.5, 0, 0) (one valley, 0.28 eV lower). Here k is in the reciprocal axes of the conventional cell. Valleys with a barrier of under 15 meV between them count as one. Where the coupling parts the spins, a valley that is named for a point may lie beside it.", "The undoped values hang on the gap, and the coefficient above all on the assumption that electrons and holes have the same relaxation time. At 600 K they hold only for a perfect crystal, since a real one's defects can outnumber so few carriers. At 300 K the gap is too wide for the sums to give them."]}, "run_times": {"this_property": ["r²SCAN single point (14 atoms, 36 k-points): 15 s on 4 vCPUs (AMD EPYC).", "r²SCAN single point (14 atoms, 120 k-points): 14 s on 16 vCPUs (AMD EPYC).", "r²SCAN single point with band energies, 3 runs (14 atoms, 36 k-points): from 13 s (bands at 45 k-points) to 21 s (bands at 141 k-points) on 16 vCPUs (AMD EPYC), summing to 49 s.", "r²SCAN single point with band energies (14 atoms, 36 k-points, bands at 15 k-points): 21 s on 4 vCPUs (AMD EPYC).", "r²SCAN+SOC single point with band energies, 5 runs (14 atoms, 36 k-points): from 57 s (bands at 61 k-points) to 2.3 min (bands at 151 k-points) on 16 vCPUs (AMD EPYC), summing to 7.8 min.", "BoltzTraP2, band interpolation and Boltzmann transport (14 atoms, 20 bands, 597 irreducible k-points): 8 s on 4 vCPUs (Intel Xeon).", "BoltzTraP2, band interpolation and search for valleys (14 atoms, 20 bands, 597 irreducible k-points): 5 s on 4 vCPUs (Intel Xeon).", "Together these used 2.4 vCPU-hours."]}}